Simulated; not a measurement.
{"formula": "Mg4RhPt3", "space_group": "I4/mmm", "property": "electric field gradients and quadrupole couplings", "method": {"name": "r²SCAN", "program": "dft", "known_error": "These runs use's own PAW data, which differ from the ground state's."}, "notes": ["The gradients are for atoms at rest. Vzz is the tensor's principal value of largest size. A coupling is the size of eQVzz/h, for the isotope's tabulated quadrupole moment Q (Stone, IAEA, INDC(NDS)-0833, 2021). A site's number counts its element's sites in the structure's order.", "Spin–orbit coupling is left out, which can move the gradients at and beside Pt. In our tests it moved some heavy elements' by next to nothing, and Bi's in Bi₂Se₃ by over half."], "caution": "Some of these results are doubtful; see the notes after them.", "structure": {"cell": {"a": 4.42, "c": 12.407}, "sites": [["Mg", "8g", 0, 0.5, 0.1232], ["Rh", "2a", 0, 0, 0], ["Pt", "2b", 0, 0, 0.5], ["Pt", "4e", 0, 0, 0.249]], "relaxed_in": "r²SCAN", "starting_structure": "a guess, made by putting other elements into another crystal's structure, and relaxing or resizing it with learned potentials"}, "values": {"sites": {"Mg": {"Vzz_1e21_V_per_m2": 0.07, "asymmetry": 0.42, "isotope": "25Mg", "quadrupole_coupling_size_MHz": 0.346, "highest_NQR_line_MHz": 0.101}, "Rh": {"Vzz_1e21_V_per_m2": 0.58, "asymmetry": 0.0}, "Pt1": {"Vzz_1e21_V_per_m2": 5.04, "asymmetry": 0.0, "Vzz_axis": "along c"}, "Pt2": {"Vzz_1e21_V_per_m2": -6.27, "asymmetry": 0.0, "Vzz_axis": "along c"}}}, "ground_state": {"method": "r²SCAN", "program": "dft", "energy_above_hull_meV_per_atom": 4, "magnetic_order": "none"}, "notes_on_the_results": {"notes": ["By Löwdin's projections in the DFT code, Pt1's d orbitals hold 9.42 electrons, and dxy + dx²−y² − (dxz + dyz)/2 − dz² is +0.01, with z along the axis of Vzz; Pt2's d orbitals hold 9.42 electrons, and dxy + dx²−y² − (dxz + dyz)/2 − dz² is 0.00, with z along the axis of Vzz. These counts move charge from anions to cations, so they compare only between sites with like neighbours, and to about 0.03 electron. A positive imbalance makes Vzz more positive, but uneven p orbitals, which aren't counted, often outweigh it.", "The gradient at Pt1 and Pt2 is what is left of large parts that cancel.", "At Mg and Rh, a coarser mesh of k-points may change the gradient by up to a quarter, or by 0.04 × 10²¹ V/m² where it is small.", "We haven't compared a gradient at Pt1 and Pt2 with measurement, so the known error doesn't cover it."]}, "run_times": {"this_property": ["r²SCAN single point with electric field gradients (8 atoms, 4,000 k-points): 89 s on 4 vCPUs (Intel Xeon).", "r²SCAN single point with electric field gradients on a coarser k-mesh as a check (8 atoms, 1,600 k-points): 24 s on 4 vCPUs (Intel Xeon).", "r²SCAN single point (8 atoms, 800 k-points): 14 s on 4 vCPUs (AMD EPYC).", "Together these used 8.5 vCPU-minutes."]}}